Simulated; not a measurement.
{"fragment": "NH3", "formula": "H3N", "covered_by": "(MeCp)*, 2 in the cell, or 1.2 a nm²", "abbreviations": {"MeCp": "methylcyclopentadienyl, C6H7"}, "face": "Ir(111)", "about": "Part of a network of reactions for the thermal atomic layer deposition of Ir on itself. The slab was cut from the crystal at rev-vdW-DF2's lattice (a = 3.859 Å), and is 11.1 Å thick, with its lowest 67% of atoms held. In rev-vdW-DF2's tests of this slab with Cl, CO and an adatom, a finer k-mesh than the energies' moved an energy of adsorption by up to 0.02 eV (1.0%), a wider cell (where the site was the same) by 0.05 eV (2.3%), and more held layers by 0.06 eV (2.9%), where the percentages are of those energies' mean size.", "method": "Plane-wave PAW DFT in our DFT code. rev-vdW-DF2 made the structures and vibrations, from starts that learned potentials proposed, and r²SCAN+rVV10, optB88-vdW and RPBE are single points on those structures. optB88-vdW is close kin to rev-vdW-DF2, so their agreement shows little. RPBE has no dispersion, so it binds large fragments too weakly, to the slab and to each other. A star marks what is adsorbed. Energies are electronic, with no zero-point energy unless they say so. PET-MAD ran with D3 dispersion. The slab is Ir150, with its lowest 100 atoms held, in a cell of 1.61 nm² by 27.5 Å, with a dipole correction. Its k-mesh is 2×2 shifted for structures and 3×3 shifted for energies, which are extrapolated from a Gaussian smearing of 0.2 eV. Each energy had a search for lower electronic states. rev-vdW-DF2's also tested for a magnet, and the other methods have spin only where it found one. In a bond or a structure the slab's atoms are marked (s) and the layer's (l), and z is from the slab's highest atom under the layer alone. Atoms count as bonded within 1.22 times the sum of their covalent radii plus 0.1 Å, and hollows of different stacking aren't told apart. Wavenumbers are with the slab held still, so by the reduced mass the stretch of a bond to one of its atoms is too low, by up to about half where that atom is much the lighter. The layer is held still too, so the stretch of a heavy atom's bond to one of its light atoms can be several times too low. The layer's copies are spectators, and whatever the equation names is added to them. Every structure has that same count, which stay whole on the slab but are arranged anew, and its energy is taken against the layer alone, as its own search arranged it, which needn't be the lowest way. What is added can squeeze the spectators into the rest of a small cell, which can cost more than on a wide face at this coverage. Only a metal atom that is added, bare or in a complex, may bond to spectators, and not if one of its ligands is their like. Any other bond to one counts as another species, and so as another step. Whether such a layer would form, or last at a process's temperature, isn't tested here.", "the_layer_alone_in_rev-vdW-DF2": {"copies_by_their_bonds": {"C to 1 Ir (×5)": 2}}, "known_errors": ["Against 9 binding energies of H, O and small molecules on Ru, Rh and Ir, derived from measurements, the mean absolute error was 0.33 eV (29% of the mean size) in rev-vdW-DF2, 0.49 (43%) in r²SCAN+rVV10, 0.33 (29%) in optB88-vdW and 0.29 (25%) in RPBE. In rev-vdW-DF2, all of them were too strong. RPBE's error is mostly that of NH₃ and two alkanes, which it binds too weakly or not at all. In rev-vdW-DF2, 7 differences between them of over 0.2 eV (0.61 on average) were 25% off, and 100% had the right sign. So rev-vdW-DF2 missed our pass mark (0.2 eV and 25%, with differences under 50% off and 85% right in sign). Trends between faces are barely tested. No measured case had a halogen, a precursor or a large ligand, or was on Mo or a compound.", "That check is of clean faces. Among spectators only two values were checked, water's binding among O on Ru and CO's barrier to burning among O on Rh (with 0.44 of a layer, against the measured 0.5), and the mean absolute error was 0.18 eV (20% of the mean size) in rev-vdW-DF2, 0.33 (37%) in r²SCAN+rVV10, 0.18 (21%) in optB88-vdW and 0.27 (30%) in RPBE. These are too few for a pass.", "A lower arrangement may exist. A fragment that is no step's reactant has seldom had such a start.", "Of 161 random states and tops on covered faces, a search twice as long from another seed found one lower by over 0.1 eV for 29 (18%), by 1.12 eV at most, and only a higher one for 25. It found one for 1 of the 2 that had none.", "In 14 random cases with no spin in the narrower cells, VASP's r²SCAN+rVV10 gave the saddles' heights over their two ends within 0.008 eV of this program's on average (1.0% of their mean size), and 0.04 eV at worst."], "search": "The learned potential PET-MAD relaxed 56 starts, and then 32 changes to the lowest. Another learned potential relaxed the lowest again. DFT relaxed 4 of the proposed structures.", "reaction": "NH3(g) → NH3*", "its_energy_eV": {"covered": {"rev-vdW-DF2": -1.08, "r²SCAN+rVV10": -1.24, "optB88-vdW": -1.05, "RPBE": -0.5, "range": "0.74 eV, 76% of their mean size (0.19 eV without RPBE)", "signs": "agree"}, "clean": {"rev-vdW-DF2": -1.3, "r²SCAN+rVV10": -1.48, "optB88-vdW": -1.28, "RPBE": -0.74}}, "rise_from_the_clean_face_eV": {"rev-vdW-DF2": 0.23, "r²SCAN+rVV10": 0.24, "optB88-vdW": 0.23, "RPBE": 0.24, "range": "0.01 eV, 4% of their mean size (0.01 eV without RPBE)", "signs": "agree"}, "in_rev-vdW-DF2": {"bonded": "N to 1 Ir", "bonded_on_the_clean_face": "N to 1 Ir", "bonds_to_the_slab_Å": {"N1–Ir(s)": [2.15]}, "own_bonds_Å": {"N1–H2": 1.02, "N1–H3": 1.02, "N1–H4": 1.03}, "bader_charge_e": 0.2, "bader_charges_e": {"N1": -0.98, "H2": 0.39, "H3": 0.39, "H4": 0.39}, "work_function_eV": {"the_layer_alone": 4.43, "with_it": 3.99}, "wavenumbers_cm-1": "45 132 133 384 681 683 1151 1566 1569 3299 3422 3428", "to_the_nearest_spectators_Å": ["H3–H(l) 3.88", "H4–H(l) 4.89"], "structure_Å": "N1 0.00 0.00 2.04; H2 -0.16 0.95 2.38; H3 -0.73 -0.63 2.38; H4 0.92 -0.33 2.36; Ir(s) -0.03 0.01 -0.12; H(l) -4.21 1.10 2.49; H(l) 4.65 -3.48 2.40"}, "notes": ["Some of the clean face's values are from a cell of another width."], "run_times": ["a search for a fragment's layers with the learned potential PET-MAD (241 atoms): 2,875 s on 16 vCPUs (AMD EPYC).", "anneals by molecular dynamics, and relaxations with a learned potential, and not DFT (176 atoms): 143 s on one shared H100.", "relaxations with a learned potential, and not DFT, 2 runs (176 to 180 atoms): 1 to 2 s each on one shared H100.", "rev-vdW-DF2 relaxation of a slab in our DFT code, 8 runs (176 to 180 atoms): 231 to 749 s each on 16 vCPUs (AMD EPYC, Intel Xeon).", "a run of our DFT code that needed more memory, 3 runs (176 to 180 atoms): 239 to 361 s each on 16 vCPUs (AMD EPYC, Intel Xeon).", "rev-vdW-DF2 single point on a slab in our DFT code, with a search for lower electronic states, 3 runs (176 to 180 atoms): 678 to 2,517 s each on 32 vCPUs (AMD EPYC, Intel Xeon).", "a search for a fragment's poses with the learned potential PET-MAD (154 atoms): 183 s on 16 vCPUs (AMD EPYC).", "a search for a fragment's poses among spectators with the learned potential PET-MAD (180 atoms): 381 s on 16 vCPUs (AMD EPYC).", "r²SCAN+rVV10 single point on a slab in our DFT code, with a search for lower electronic states, 2 runs (176 to 180 atoms): 630 to 735 s each on 16 vCPUs (AMD EPYC).", "optB88-vdW single point on a slab in our DFT code, with a search for lower electronic states, 2 runs (176 to 180 atoms): 227 to 334 s each on 16 vCPUs (AMD EPYC, Intel Xeon).", "RPBE single point on a slab in our DFT code, with a search for lower electronic states, 2 runs (176 to 180 atoms): 196 to 214 s each on 16 vCPUs (AMD EPYC).", "rev-vdW-DF2 single point on a slab in our DFT code, with a search for lower electronic states (176 atoms): 246 s on 16 vCPUs (AMD EPYC).", "rev-vdW-DF2 force constants of an adsorbate by finite differences in our DFT code (180 atoms): 1,258 s on 16 vCPUs (AMD EPYC)."]}